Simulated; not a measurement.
{"formula": "Fe3NiB2", "space_group": "Fmm2", "property": "relaxed structure and formation energy", "method": {"name": "r²SCAN", "program": "dft", "known_error": "On magnetic metals in our tests, it missed measured formation enthalpies by 0.08 eV per atom and volumes by 2% on average. Its competing phases and elements may have used any of our builds. Put on one zero, their energies agreed within 0.13 meV per atom in nine of ten, but about one magnetic run in fifty ended in another state."}, "notes": ["A learned potential took the relaxation's first steps, and DFT finished it. No distortion of lower symmetry was looked for, except any that an order of spins or orbitals brings, so the crystal may be unstable against one.", "The hull is built from a list of measured and predicted phases of these elements, in the same method. Most of those were relaxed by a learned potential and then loosely by DFT, which in a few left the potential's cell as it was.", "In our tests the cohesive energies of 22 transition metals missed by 0.4 eV per atom on average, and a compound carries its elements' errors in proportion.", "The states at the Fermi level are averaged over about 0.1 eV.", "A label such as Fe1 counts that element's sites, in the structure's order.", "Our list of phases has no other structure of this formula, so none was compared.", "r²SCAN puts the magnetic metals Cr, Fe and Co too low in energy beside many of their compounds, so one that has been made can seem unstable, most of all where that element is among its competing phases. In our tests, the formation energies of CoSb, Co₂P, Zr₂Co, HfCo₂, FeGe, FeSi and Cr₃Si lay about 0.1 to 0.2 eV per atom above measured ones, but those of Pt's alloys with Cr or Fe (CrPt₃, FePt, FePt₃ and Fe₃Pt) lay about as far below.", "r²SCAN can give a metal moments that are too large, or that the real one lacks, and can choose the wrong order."], "structure": {"cell": {"a": 4.2, "b": 7.152, "c": 7.188}, "sites": [["Fe", "4a", 0, 0, 0], ["Fe", "8c", 0, 0.165, 0.3367], ["Ni", "4a", 0, 0, 0.6656], ["B", "8b", 0.25, 0.25, 0.0872]], "relaxed_in": "r²SCAN", "before_relaxation": {"source": "a calculated one from the Open Quantum Materials Database", "space_group": "Fmm2", "cell": {"a": 4.231, "b": 7.124, "c": 7.176}, "sites": [["Fe", "4a", 0, 0, 0], ["Fe", "8c", 0, 0.1649, 0.3328], ["Ni", "4a", 0, 0, 0.6656], ["B", "8b", 0.25, 0.25, 0.0829]]}}, "values": {"formation_energy_eV_per_atom": -0.234, "energy_above_hull_meV_per_atom": 21, "cohesive_energy_eV_per_atom": 5.41, "band_gap_eV": 0.0, "states_at_fermi_level_per_eV_per_atom": 0.36, "unenhanced_sommerfeld_coefficient_mJ_per_K2_per_mol_of_atoms": 0.86, "density_g_per_cm3": 7.62, "volume_Å3_per_atom": 9.0, "magnetic_order": "ferromagnetic", "kind_of_order_is_decided_in_this_method": true, "net_moment_μB_per_formula_unit": 7.39, "dimensions_of_bonding": 3, "is_polar": true, "nearest_neighbours_Å": {"B–B": 2.1, "Ni–B": 2.15, "Fe–B": 2.17}, "neighbours": {"Fe1": "4 B at 2.17 Å, 3 Ni (1 at 2.40 and 2 at 2.41 Å) and 8 Fe (2 at 2.67, 4 at 2.68 and 2 at 2.69 Å)", "Fe2": "4 B at 2.17 Å, 7 Fe at 2.36 to 2.69 Å and 4 Ni (1 at 2.64, 1 at 2.69 and 2 at 2.70 Å)", "Ni": "4 B at 2.15 Å and 11 Fe at 2.40 to 2.70 Å", "B": "2 B at 2.10 Å, 2 Ni at 2.15 Å and 6 Fe at 2.17 Å"}, "lowest_mixture_of_other_formulas": [{"formula": "Fe2B", "space_group": "I4/mcm", "share_of_atoms": 0.75, "formation_energy_eV_per_atom": -0.243, "structure_is_from": "the Materials Project"}, {"formula": "Ni2B", "space_group": "I4/mcm", "share_of_atoms": 0.25, "formation_energy_eV_per_atom": -0.288, "structure_is_from": "the Materials Project"}], "energy_above_that_mixture_meV_per_atom": 21}, "notes_on_the_results": {"notes": ["The formation energy is relative to ferromagnetic bcc Fe, ferromagnetic fcc Ni and α-rhombohedral B.", "The relaxed crystal is itself among the listed phases, one from OQMD."]}, "run_times": {"relaxation_and_ground_state": ["The learned potential PET-OMat, first guess at the structure, which DFT may not use (6 atoms): 10 s on 4 vCPUs (AMD EPYC).", "r²SCAN single point, 17 runs: from 10 s (6 atoms, 768 k-points, light settings) to 72 s (6 atoms, 768 k-points, spin-polarised, light settings) on 4 vCPUs (AMD EPYC), summing to 6.7 min.", "r²SCAN single point, 4 runs (spin-polarised): from 8 s (12 atoms, 360 k-points, light settings) to 16 s (12 atoms, 864 k-points) on 16 vCPUs (AMD EPYC), summing to 51 s.", "r²SCAN relaxation, 4 runs (spin-polarised): from 12 s (6 atoms, 9×9×9 k-mesh, 6 steps) to 36 s (24 atoms, 192 k-points, 7 steps) on 16 vCPUs (AMD EPYC), summing to 95 s.", "r²SCAN single point with band energies (6 atoms, 12×12×12 k-mesh, bands at 621 k-points, spin-polarised): 28 s on 16 vCPUs (AMD EPYC).", "Together these used 74 vCPU-minutes."]}}